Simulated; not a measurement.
{"formula": "YAcF6", "space_group": "P4_2/m", "property": "refractive index and optical absorption", "method": {"name": "r²SCAN by independent particles, moved to HSE06's gap, without excitons, local fields, phonons or spin–orbit coupling", "program": "dft", "known_error": "In our tests on 54 crystals with direct gaps over 1.2 eV, it missed the refractive index measured below the gap by 3% on average, while Abbe numbers were about a quarter too high, and absorption near the edge was often only half the measured."}, "notes": ["The onsets rest on HSE06's gap, which is too narrow in such halides, and leave out excitons, which lower a real edge and so take back part of that error. In our tests on five, that gap lay from 1.5 eV under the measured edge of absorption to 0.3 above it.", "The remaining notes are on the crystal's structure and ground state.", "The gap of a halide in r²SCAN is typically 25 to 35% too narrow, by our tests.", "With spin–orbit coupling a gap in r²SCAN is usually too narrow, so it needn't be nearer the real one than the gap without."], "caution": "Some of these results are doubtful; see the notes after them.", "values": {"refractive_index_at_long_wavelengths": 1.54, "electronic_permittivity": 2.37, "refractive_index_at_589_nm": 1.55, "birefringence_at_long_wavelengths": 0.003, "birefringence_at_589_nm": 0.003, "abbe_number": 97, "onset_of_direct_absorption_at_1_per_μm_eV": 9.26, "onset_above_band_gap_eV": 0.06, "onset_of_direct_absorption_at_10_per_μm_eV": 10.04, "direct_absorption_at_589_nm_per_μm": 0, "efficiency_of_an_ideal_solar_cell_0.5_μm_thick_by_direct_absorption_percent": 0.0}, "structure": {"cell": {"a": 5.489, "c": 8.059}, "sites": [["Y", "2e", 0, 0, 0.25], ["Ac", "2b", 0.5, 0.5, 0], ["F", "4j", 0.1355, 0.191, 0], ["F", "8k", 0.2208, 0.3229, 0.3046]], "relaxed_in": "r²SCAN", "starting_structure": "a calculated one from the Alexandria database"}, "ground_state": {"method": "r²SCAN", "program": "dft", "energy_above_hull_meV_per_atom": 98, "magnetic_order": "none"}, "notes_on_the_results": {"notes": ["Every transition is moved up by 1.32 eV, which makes the least direct gap 9.21 eV, as in HSE06. The band gap in HSE06 is 9.19 eV, and without phonons nothing is absorbed between the two.", "The transition across r²SCAN's least direct gap, at Γ, is allowed: its Kane energy 2|p|²/m is 2.78 eV, as a mean over polarisations (1.3 across c and 5.6 along c). That is summed over the 3 transitions within about 0.03 eV of the lowest.", "Some polarisation reaches 1 per μm at 9.22 eV, and at 9.43 eV all of them do, a spread of 0.20 eV. By axis, it is first reached at 9.43 eV across c and 9.22 eV along c.", "Up to 16 eV, the mean ε₂, smoothed by 0.1 eV, has a peak of 4.0 at 11.9 eV.", "Spin–orbit coupling, which is left out, narrows the least direct gap by 0.15 eV, and may move the onsets by as much."]}, "run_times": {"this_property": ["HSE06 single point (16 atoms, 32 k-points): 7 s on 16 vCPUs (AMD EPYC).", "r²SCAN single point with independent-particle optics, 2 runs (16 atoms, 64 k-points): 13 s (1 k-point for the optics, 75 empty bands) and 3.9 min (96 empty bands, k·p interpolation between the k-points) on 4 vCPUs (AMD EPYC).", "Together these used 18 vCPU-minutes."]}}